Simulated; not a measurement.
{"series": "dissociative adsorption, as the crystal changes (reaction: Al(CH₃)₃(g) → Al(CH₃)₂* + CH₃*; face: (001)-2×1; cover of the other sites: H; site: the two atoms of one dimer)", "what_changes": "the crystal", "about": "These values are gathered from the members' own records, and the series may have further members that aren't given here. A pair of members is compared in the methods that have both. The methods disagree on it if two put it in opposite orders, each by more than any stated margin, and it's otherwise too close to tell if one is within that margin. Signs are counted likewise. A percentage is null where the mean size is within the margin. Agreement between methods doesn't show that they're right.", "quantities": [{"quantity": "the adsorption energy, in eV", "methods_and_checks": [{"for": ["3C-SiC, at the two atoms of one dimer (bare Si and bare Si)"], "about": "Plane-wave PAW DFT on slabs in the DFT code, with no zero-point terms. A learned potential proposed the structures, r²SCAN+rVV10 converged them, and any other method is a single point on those. This sort of step missed our check against measurements. Against 3 measured activation energies of hydrides' and HCl's sticking on Si(001) and Ge(001), with zero-point terms added and the lowest of our mechanisms for each, r²SCAN+rVV10 was off by 0.33 eV on average (98% of their mean size), and too low in each. On the same structures the error was 0.26 eV (77%) in HSE06-D3(BJ), 0.21 eV (62%) in rev-vdW-DF2, 0.19 eV (57%) in RPBE. An apparent activation energy of sticking is only a rough measure of the saddle's energy from the gas. RPBE has no dispersion term, so can put a state that dispersion binds, as it does a large adsorbed molecule, far too high. The methods' agreement is therefore also counted without it."}, {"for": ["Ge, at the two atoms of one dimer (bare Ge and bare Ge)"], "about": "Plane-wave PAW DFT on slabs in the DFT code, with no zero-point terms. A learned potential proposed the structures, r²SCAN+rVV10 converged them, and any other method is a single point on those. This sort of step missed our check against measurements. Against 3 measured activation energies of hydrides' and HCl's sticking on Si(001) and Ge(001), with zero-point terms added and the lowest of our mechanisms for each, r²SCAN+rVV10 was off by 0.33 eV on average (98% of their mean size), and too low in each. On the same structures the error was 0.26 eV (77%) in HSE06-D3(BJ), 0.21 eV (62%) in rev-vdW-DF2, 0.19 eV (57%) in RPBE. An apparent activation energy of sticking is only a rough measure of the saddle's energy from the gas. RPBE has no dispersion term, so can put a state that dispersion binds, as it does a large adsorbed molecule, far too high. The methods' agreement is therefore also counted without it. A value “on a cluster” is a hybrid's on the slab, corrected to the named method on a cluster that is cut from it, and so isn't independent of that hybrid's."}], "members": [{"member": "3C-SiC, at the two atoms of one dimer (bare Si and bare Si)", "r²SCAN+rVV10": -1.22, "HSE06-D3(BJ)": -1.43, "rev-vdW-DF2": -1.02, "RPBE": -0.09}, {"member": "Ge, at the two atoms of one dimer (bare Ge and bare Ge)", "r²SCAN+rVV10": -0.83, "HSE06-D3(BJ)": -0.93, "rev-vdW-DF2": -0.68, "RPBE": 0.08, "ωB97M-V on a cluster": -0.84}], "agreement": {"margin": 0.03, "all methods but RPBE and ωB97M-V on a cluster": {"on_each_member's_sign": {"agree": 2, "disagree": 0}, "on_each_pair's_order": {"agree": 1, "disagree": 0}}, "all methods": {"on_each_member's_sign": {"agree": 1, "disagree": 1}, "on_each_pair's_order": {"agree": 1, "disagree": 0}}, "HSE06-D3(BJ) against r²SCAN+rVV10": {"on_each_member's_sign": {"agree": 2, "disagree": 0}, "on_each_pair's_order": {"agree": 1, "disagree": 0}, "mean_difference": -0.155, "mean_absolute_difference_as_percent_of_the_mean_size": 15.1, "mean_absolute_difference_in_changes_between_members_as_percent_of_their_mean_size": 28.2}, "rev-vdW-DF2 against r²SCAN+rVV10": {"on_each_member's_sign": {"agree": 2, "disagree": 0}, "on_each_pair's_order": {"agree": 1, "disagree": 0}, "mean_difference": 0.175, "mean_absolute_difference_as_percent_of_the_mean_size": 17.1, "mean_absolute_difference_in_changes_between_members_as_percent_of_their_mean_size": 12.8}, "RPBE against r²SCAN+rVV10": {"on_each_member's_sign": {"agree": 1, "disagree": 1}, "on_each_pair's_order": {"agree": 1, "disagree": 0}, "mean_difference": 1.02, "mean_absolute_difference_as_percent_of_the_mean_size": 99.5, "mean_absolute_difference_in_changes_between_members_as_percent_of_their_mean_size": 56.4}}}, {"quantity": "the reaction energy, in eV", "methods_and_checks": [{"for": ["3C-SiC, at the two atoms of one dimer (bare Si and bare Si)"], "about": "Plane-wave PAW DFT on slabs in the DFT code, with no zero-point terms. A learned potential proposed the structures, r²SCAN+rVV10 converged them, and any other method is a single point on those. This sort of step missed our check against measurements. Against 3 measured activation energies of hydrides' and HCl's sticking on Si(001) and Ge(001), with zero-point terms added and the lowest of our mechanisms for each, r²SCAN+rVV10 was off by 0.33 eV on average (98% of their mean size), and too low in each. On the same structures the error was 0.26 eV (77%) in HSE06-D3(BJ), 0.21 eV (62%) in rev-vdW-DF2, 0.19 eV (57%) in RPBE. An apparent activation energy of sticking is only a rough measure of the saddle's energy from the gas. RPBE has no dispersion term, so can put a state that dispersion binds, as it does a large adsorbed molecule, far too high. The methods' agreement is therefore also counted without it."}, {"for": ["Ge, at the two atoms of one dimer (bare Ge and bare Ge)"], "about": "Plane-wave PAW DFT on slabs in the DFT code, with no zero-point terms. A learned potential proposed the structures, r²SCAN+rVV10 converged them, and any other method is a single point on those. This sort of step missed our check against measurements. Against 3 measured activation energies of hydrides' and HCl's sticking on Si(001) and Ge(001), with zero-point terms added and the lowest of our mechanisms for each, r²SCAN+rVV10 was off by 0.33 eV on average (98% of their mean size), and too low in each. On the same structures the error was 0.26 eV (77%) in HSE06-D3(BJ), 0.21 eV (62%) in rev-vdW-DF2, 0.19 eV (57%) in RPBE. An apparent activation energy of sticking is only a rough measure of the saddle's energy from the gas. RPBE has no dispersion term, so can put a state that dispersion binds, as it does a large adsorbed molecule, far too high. The methods' agreement is therefore also counted without it. A value “on a cluster” is a hybrid's on the slab, corrected to the named method on a cluster that is cut from it, and so isn't independent of that hybrid's."}], "members": [{"member": "3C-SiC, at the two atoms of one dimer (bare Si and bare Si)", "r²SCAN+rVV10": -3.38, "HSE06-D3(BJ)": -3.72, "rev-vdW-DF2": -3.07, "RPBE": -2.11}, {"member": "Ge, at the two atoms of one dimer (bare Ge and bare Ge)", "note": "In RPBE another of its products lies lower.", "r²SCAN+rVV10": -2.01, "HSE06-D3(BJ)": -2.15, "rev-vdW-DF2": -1.64, "RPBE": -0.91}], "agreement": {"margin": 0.03, "all methods but RPBE": {"on_each_member's_sign": {"agree": 2, "disagree": 0}, "on_each_pair's_order": {"agree": 1, "disagree": 0}}, "all methods": {"on_each_member's_sign": {"agree": 2, "disagree": 0}, "on_each_pair's_order": {"agree": 1, "disagree": 0}}, "HSE06-D3(BJ) against r²SCAN+rVV10": {"on_each_member's_sign": {"agree": 2, "disagree": 0}, "on_each_pair's_order": {"agree": 1, "disagree": 0}, "mean_difference": -0.24, "mean_absolute_difference_as_percent_of_the_mean_size": 8.9, "mean_absolute_difference_in_changes_between_members_as_percent_of_their_mean_size": 14.6}, "rev-vdW-DF2 against r²SCAN+rVV10": {"on_each_member's_sign": {"agree": 2, "disagree": 0}, "on_each_pair's_order": {"agree": 1, "disagree": 0}, "mean_difference": 0.34, "mean_absolute_difference_as_percent_of_the_mean_size": 12.6, "mean_absolute_difference_in_changes_between_members_as_percent_of_their_mean_size": 4.4}, "RPBE against r²SCAN+rVV10": {"on_each_member's_sign": {"agree": 2, "disagree": 0}, "on_each_pair's_order": {"agree": 1, "disagree": 0}, "mean_difference": 1.18, "mean_absolute_difference_as_percent_of_the_mean_size": 44.0, "mean_absolute_difference_in_changes_between_members_as_percent_of_their_mean_size": 12.4}}}]}